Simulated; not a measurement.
{"material": "amorphous SiO₂/largely crystalline HfO₂ with an oxide layer of 50% Mg and 50% Rb", "family": "dipole layers between amorphous silica and largely crystalline hafnia", "design": {"dopant": "Rb", "codopant": "Mg", "share": 50}, "added_cations_1e14_per_cm2": {"Mg": 3.63, "Rb": 3.63}, "method": "Learned potentials made this structure. NEP89 quenched the two films, and PET-MAD relaxed them, and then, with every mass set to 25 u, melted the middle of the stack at 5000 K, held it at 3200 K for 4.5 ps, cooled it to 1400 K in 9 ps and then to 100 K, and relaxed it. r²SCAN at 500 eV (PAW, Γ point, dipole correction) then relaxed it for up to 12 steps, towards 0.12 eV/Å. Atoms tagged 0 stayed where the potentials put them, and those tagged 2 moved as one body. The undoped stacks' and crystalline oxides' values were calculated beforehand in the DFT code, with the same PAW files. A threshold shift is the vacuum step of a blank, which is the same stack with a layer of HfO₂, less this stack's.", "check_against_measurements": "This method missed its check: for six elements, differences between mean shifts were 0.32 V off, where 0.25 was allowed and predicting no change gives 0.44. That supports a large change's direction, and not its size. The other quantities are unchecked. No measured shift was compared for Rb.", "limits": "There is no silicon channel, gate metal or fixed charge, and the layer was put at the interface by hand. The potentials have no explicit long-range electrostatics. PET-MAD's energies favour large dipoles more than r²SCAN's do, so it probably exaggerates differences between layers. The slab's free faces can set its gap. The melt's height is fixed by an assumed volume for each oxide, which the added thickness mostly repeats.", "note": "This is one small glass. Its step scatters from glass to glass by 0.6 to 1.2 V, depending on the layer, so only the mean of many is a prediction. A state's shares are as the DFT code divides it among the atoms, and another division would give other shares.", "zero_of_the_shifts": "The blank only adds HfO₂ to HfO₂, which should shift nothing, yet its vacuum step lies 0.26 ± 0.05 V from that of the stack with no layer, for an unknown cause. So the zero of these shifts is unsure by about that much, and those from the blank were mostly more negative than the measured ones.", "threshold_shift_of_all_cells_V": {"mean": -1.329, "standard_error": 0.092, "cells": 126, "mean_from_the_stack_with_no_layer": -1.071}, "r2SCAN": {"vacuum_step_hafnia_less_silica_eV": 1.612, "slab_gap_eV": 2.758, "highest_filled_state_shares": {"O": 0.95, "Si": 0.0, "Hf": 0.05, "Rb": 0.0, "Mg": 0.0}, "lowest_empty_state_shares": {"O": 0.7, "Si": 0.27, "Hf": 0.0, "Rb": 0.01, "Mg": 0.01}, "threshold_shift_V": -3.235, "largest_force_left_eV_per_angstrom": 0.111, "dopants": {"Mg": {"effective_coordination_number": 4.1, "oxygen_bond_angstrom": 1.96, "share_of_its_oxygens_on_Si": 0.44, "share_of_its_oxygens_on_Hf": 0.62}, "Rb": {"effective_coordination_number": 6.06, "oxygen_bond_angstrom": 2.937, "share_of_its_oxygens_on_Si": 0.73, "share_of_its_oxygens_on_Hf": 0.42}}, "Si_O_Si_bridges": 42, "oxygens_on_one_Si": 12, "O_O_bonds": 0}, "structure_from_the_learned_potentials": {"cell_angstrom": [10.5, 10.5, 29.0], "elements": "O Si O Si O O O Si Si Si Si O O O O O O O Si O O O O O O O O Si Si O O O Si Si Si Si O O O O O Si O Si Si O O Si O O O Si Si Si O O Si O O O O O O O O O O Si Si O O Si O O O O Hf O Hf O Hf O O O O O O O Hf O O O O Hf O Hf Hf Hf Hf Hf O O O O O O O O Hf Hf O O O O O O O O Hf Hf O O Hf O Hf O O Hf O Hf O Hf O O Hf O Hf O Hf Hf O Hf O O Rb O O Mg Rb Rb O Rb Mg O O O Mg Mg", "tags": "11100011011101111000110011011101001011001111000111100000000100000100000112211211111112122112122122112222121111211122211212222222211211212212112211111111111111", "positions_angstrom": [[10.393, 7.238, 12.014], [5.199, 0.618, 15.789], [6.259, 2.766, 9.552], [8.991, 2.382, 6.5], [5.299, 9.043, 7.399], [9.316, 6.219, 5.414], [5.044, 2.166, 15.436], [8.567, 0.553, 11.858], [4.609, 7.704, 7.982], [1.786, 4.068, 11.696], [5.108, 3.134, 10.612], [2.042, 0.359, 10.779], [9.418, 9.768, 7.761], [7.524, 0.929, 12.96], [6.907, 5.658, 9.768], [5.454, 6.484, 11.852], [4.517, 4.811, 9.848], [3.86, 3.095, 8.287], [1.38, 1.75, 6.859], [6.755, 5.609, 5.406], [1.611, 2.496, 11.794], [4.735, 7.456, 9.579], [10.026, 8.776, 5.413], [5.055, 3.831, 6.148], [0.292, 4.649, 12.008], [8.203, 1.165, 10.347], [8.08, 2.36, 7.854], [5.478, 6.163, 10.293], [10.285, 8.775, 11.537], [0.856, 9.608, 12.36], [10.437, 7.407, 7.612], [8.761, 9.384, 11.766], [5.292, 5.45, 6.08], [2.692, 6.386, 6.431], [2.842, 1.121, 9.635], [8.342, 5.941, 9.04], [8.345, 5.719, 12.436], [9.543, 5.579, 10.022], [0.071, 2.704, 6.772], [8.96, 0.892, 5.796], [2.038, 4.349, 9.991], [0.938, 0.752, 15.198], [2.838, 4.826, 12.576], [1.148, 0.868, 12.189], [9.948, 10.167, 6.263], [8.339, 5.241, 7.599], [8.464, 3.611, 5.581], [7.324, 1.645, 9.118], [10.046, 1.206, 11.964], [1.682, 0.982, 13.739], [5.545, 3.563, 12.02], [4.161, 2.634, 6.765], [5.199, 0.071, 7.914], [8.218, 5.172, 5.98], [0.951, 0.298, 6.261], [2.693, 2.35, 6.094], [10.4, 7.28, 5.981], [2.547, 5.174, 7.524], [3.906, 0.121, 8.892], [10.465, 8.732, 9.906], [8.208, 7.57, 8.881], [5.4, 6.366, 7.447], [3.919, 6.022, 5.397], [6.625, 0.3, 8.622], [1.715, 1.569, 8.422], [3.847, 2.137, 10.481], [4.995, 1.237, 6.788], [9.597, 8.398, 8.611], [3.162, 4.442, 8.852], [3.12, 7.67, 7.325], [1.366, 6.71, 5.579], [9.72, 5.795, 11.692], [0.475, 6.244, 20.026], [1.869, 9.687, 23.599], [1.87, 6.189, 23.603], [5.577, 9.686, 19.792], [3.924, 4.498, 19.423], [1.867, 2.686, 23.599], [3.176, 9.207, 16.495], [5.82, 7.909, 17.601], [9.542, 8.114, 19.332], [0.319, 2.885, 20.007], [10.139, 3.739, 17.666], [2.434, 3.805, 18.444], [6.746, 0.074, 15.924], [4.274, 4.439, 21.59], [3.648, 7.458, 15.759], [9.524, 4.445, 21.588], [3.02, 7.938, 23.175], [4.645, 0.249, 17.336], [5.167, 5.143, 14.794], [9.527, 7.937, 21.59], [6.565, 7.837, 14.389], [3.016, 0.937, 23.172], [6.795, 0.94, 21.786], [6.004, 3.814, 16.01], [0.434, 9.687, 22.07], [5.685, 6.189, 22.074], [1.838, 7.81, 19.428], [6.942, 5.462, 18.556], [9.52, 0.944, 21.587], [1.549, 4.439, 21.785], [9.56, 9.691, 23.538], [9.558, 2.691, 23.539], [7.956, 3.819, 19.088], [9.562, 6.189, 23.545], [8.421, 9.104, 18.124], [7.054, 5.63, 16.55], [9.912, 4.581, 19.449], [8.508, 2.282, 17.817], [6.799, 4.44, 21.784], [9.965, 1.076, 18.039], [5.068, 2.771, 19.952], [7.728, 2.757, 15.999], [4.27, 0.938, 21.589], [7.121, 6.188, 23.602], [4.311, 9.69, 23.547], [5.217, 4.338, 17.778], [4.496, 0.972, 19.429], [8.266, 0.939, 23.171], [0.517, 9.323, 20.014], [4.311, 6.186, 23.543], [8.27, 7.938, 23.174], [1.554, 7.938, 21.784], [3.016, 4.436, 23.173], [7.118, 2.691, 23.601], [6.801, 7.937, 21.785], [5.681, 2.69, 22.073], [7.12, 9.687, 23.6], [6.662, 9.827, 17.932], [8.588, 6.335, 19.148], [5.682, 9.688, 22.074], [1.468, 9.79, 15.791], [0.484, 7.709, 17.993], [0.431, 2.689, 22.07], [2.637, 1.079, 19.046], [8.268, 4.439, 23.173], [1.545, 0.938, 21.783], [1.178, 2.153, 18.213], [0.433, 6.19, 22.074], [6.885, 1.234, 18.472], [5.61, 6.973, 15.77], [4.276, 7.944, 21.592], [4.308, 2.688, 23.542], [9.557, 8.349, 15.53], [9.851, 0.667, 15.054], [4.262, 10.103, 14.991], [7.104, 7.057, 12.789], [3.909, 9.22, 12.474], [10.175, 2.923, 9.748], [3.223, 8.84, 18.483], [1.981, 4.671, 15.628], [4.739, 7.811, 19.409], [1.521, 1.884, 16.217], [3.22, 6.37, 19.425], [5.674, 6.089, 19.921], [8.056, 1.159, 14.779], [4.664, 4.958, 12.955]]}, "structure_after_r2SCAN": {"cell_angstrom": [10.5, 10.5, 29.0], "elements": "O Si O Si O O O Si Si Si Si O O O O O O O Si O O O O O O O O Si Si O O O Si Si Si Si O O O O O Si O Si Si O O Si O O O Si Si Si O O Si O O O O O O O O O O Si Si O O Si O O O O Hf O Hf O Hf O O O O O O O Hf O O O O Hf O Hf Hf Hf Hf Hf O O O O O O O O Hf Hf O O O O O O O O Hf Hf O O Hf O Hf O O Hf O Hf O Hf O O Hf O Hf O Hf Hf O Hf O O Rb O O Mg Rb Rb O Rb Mg O O O Mg Mg", "tags": "11100011011101111000110011011101001011001111000111100000000100000100000112211211111112122112122122112222121111211122211212222222211211212212112211111111111111", "positions_angstrom": [[10.312, 7.258, 12.009], [5.51, 0.496, 15.823], [6.234, 2.766, 9.497], [8.991, 2.382, 6.5], [5.299, 9.043, 7.399], [9.316, 6.219, 5.414], [5.4, 2.054, 15.485], [8.612, 0.606, 11.877], [4.609, 7.704, 7.982], [1.82, 4.085, 11.704], [5.113, 3.13, 10.588], [2.038, 0.363, 10.767], [9.418, 9.768, 7.761], [7.654, 1.004, 13.038], [6.904, 5.659, 9.759], [5.449, 6.431, 11.871], [4.524, 4.801, 9.835], [3.86, 3.095, 8.287], [1.38, 1.75, 6.859], [6.755, 5.609, 5.406], [1.637, 2.518, 11.799], [4.74, 7.435, 9.574], [10.026, 8.776, 5.413], [5.055, 3.831, 6.148], [0.339, 4.693, 12.0], [8.182, 1.219, 10.378], [8.08, 2.36, 7.854], [5.475, 6.15, 10.309], [10.254, 8.796, 11.523], [0.84, 9.598, 12.346], [10.437, 7.407, 7.612], [8.758, 9.45, 11.704], [5.292, 5.45, 6.08], [2.692, 6.386, 6.431], [2.853, 1.118, 9.642], [8.342, 5.941, 9.04], [8.337, 5.617, 12.387], [9.56, 5.582, 10.0], [0.071, 2.704, 6.772], [8.96, 0.892, 5.796], [2.042, 4.358, 9.986], [1.202, 0.671, 15.184], [2.904, 4.853, 12.535], [1.208, 0.863, 12.189], [9.948, 10.167, 6.263], [8.339, 5.241, 7.599], [8.464, 3.611, 5.581], [7.319, 1.648, 9.123], [10.111, 1.218, 11.926], [1.876, 0.909, 13.677], [5.598, 3.545, 11.984], [4.161, 2.634, 6.765], [5.199, 0.071, 7.914], [8.218, 5.172, 5.98], [0.951, 0.298, 6.261], [2.693, 2.35, 6.094], [10.4, 7.28, 5.981], [2.547, 5.174, 7.524], [3.906, 0.121, 8.892], [10.476, 8.723, 9.895], [8.208, 7.57, 8.881], [5.4, 6.366, 7.447], [3.919, 6.022, 5.397], [6.625, 0.3, 8.622], [1.715, 1.569, 8.422], [3.845, 2.152, 10.463], [4.995, 1.237, 6.788], [9.597, 8.398, 8.611], [3.162, 4.442, 8.852], [3.12, 7.67, 7.325], [1.366, 6.71, 5.579], [9.718, 5.783, 11.677], [0.828, 6.131, 20.032], [2.245, 9.56, 23.624], [2.246, 6.063, 23.629], [5.945, 9.563, 19.806], [4.333, 4.371, 19.448], [2.243, 2.56, 23.625], [3.422, 9.2, 16.588], [6.295, 7.639, 17.703], [9.94, 8.035, 19.362], [0.666, 2.789, 20.013], [10.526, 3.682, 17.701], [2.865, 3.646, 18.449], [7.049, -0.073, 15.936], [4.65, 4.313, 21.615], [3.923, 7.447, 15.87], [9.9, 4.318, 21.614], [3.396, 7.811, 23.2], [4.984, 0.106, 17.374], [5.379, 5.076, 14.799], [9.903, 7.81, 21.615], [6.761, 7.786, 14.447], [3.392, 0.811, 23.197], [7.171, 0.813, 21.812], [6.317, 3.746, 16.004], [0.81, 9.561, 22.095], [6.061, 6.062, 22.099], [2.22, 7.676, 19.476], [7.292, 5.54, 18.462], [9.897, 0.817, 21.612], [1.925, 4.313, 21.81], [9.936, 9.565, 23.563], [9.934, 2.565, 23.565], [8.256, 3.834, 19.011], [9.938, 6.062, 23.571], [8.773, 9.024, 18.189], [7.401, 5.526, 16.416], [10.207, 4.492, 19.494], [8.832, 2.23, 17.839], [7.175, 4.314, 21.809], [10.289, 1.013, 18.009], [5.406, 2.615, 19.936], [8.042, 2.695, 16.026], [4.646, 0.812, 21.615], [7.497, 6.062, 23.628], [4.687, 9.563, 23.573], [5.588, 4.314, 17.761], [4.785, 0.827, 19.484], [8.642, 0.813, 23.197], [0.918, 9.217, 20.041], [4.687, 6.06, 23.568], [8.646, 7.812, 23.199], [1.93, 7.812, 21.809], [3.393, 4.31, 23.199], [7.494, 2.564, 23.626], [7.177, 7.811, 21.811], [6.057, 2.564, 22.099], [7.496, 9.561, 23.625], [7.008, 9.72, 17.989], [8.973, 6.282, 19.106], [6.058, 9.561, 22.1], [1.74, 9.681, 15.701], [0.891, 7.642, 17.999], [0.807, 2.563, 22.096], [2.941, 0.896, 19.008], [8.644, 4.313, 23.198], [1.921, 0.812, 21.808], [1.507, 2.057, 18.245], [0.809, 6.063, 22.099], [7.287, 1.102, 18.478], [5.865, 6.868, 15.822], [4.652, 7.818, 21.618], [4.684, 2.562, 23.567], [9.786, 8.316, 15.615], [10.116, 0.592, 15.016], [4.502, 10.037, 15.038], [7.09, 6.913, 12.853], [3.432, 8.702, 12.96], [10.188, 2.917, 9.78], [3.612, 8.716, 18.539], [2.099, 4.753, 15.979], [5.108, 7.672, 19.484], [1.825, 1.769, 16.205], [3.594, 6.233, 19.444], [6.063, 5.95, 19.95], [8.312, 1.102, 14.837], [4.713, 4.854, 13.024]]}, "run_times": ["melt and quench of 2 cells with the learned potential PET-MAD, 64 runs (158 atoms): 4,064 to 5,571 s each on 4 vCPUs (AMD EPYC).", "r²SCAN relaxation, 126 runs (158 atoms): 115 to 1,168 s each on 16 vCPUs (AMD EPYC, Intel Xeon).", "HSE06 single point, 4 runs (158 atoms): 514 to 966 s each on 16 vCPUs (AMD EPYC, Intel Xeon)."]}